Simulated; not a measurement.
{"material": "amorphous Sb₃₆Te₃₉Se₂₅", "nominal_atomic_percent": {"Sb": 36.0, "Se": 25.0, "Te": 39.0}, "how_its_cells_were_made": "A learned potential (a NEP) cooled 6 melts of about 100 atoms (starting temperature 1200 K) at 0.7 K/ps, under 0.3 GPa, and another, PET-MAD, annealed them. VASP, in r²SCAN+rVV10 without spin, then relaxed each glass's atoms and volume at 0 K. The melts were cooled under a load, which was chosen to bring six trial glasses near their measured densities. So fast a quench leaves more disorder than a real glass has, and the composition may really crystallise or unmix.", "remarks": ["Some of these results are doubtful; see the notes after them."], "cell": "Number 2 of 5. One cell's values scatter about the glass's.", "atoms_in_the_cell": {"Sb": 36, "Se": 25, "Te": 39}, "structure": {"method": "A learned potential's quench, last relaxed in r²SCAN+rVV10 by our DFT code.", "cubic_cell_side_angstrom": 14.948, "positions_angstrom": {"Sb": [[9.22, 5.97, 2.42], [0.86, 7.45, 13.4], [7.77, 8.59, 13.11], [4.99, 9.85, 7.25], [10.84, 13.33, 14.86], [13.86, 8.34, 6.31], [8.54, 11.01, 1.63], [11.37, 2.48, 7.66], [1.48, 12.23, 8.36], [14.36, 0.42, 6.7], [2.05, 11.07, 4.45], [0.56, 3.35, 0.41], [4.42, 5.49, 7.87], [7.21, 2.65, 2.94], [14.61, 4.74, 5.74], [7.47, 2.06, 9.77], [9.93, 10.75, 10.85], [4.04, 14.67, 10.44], [8.38, 4.66, 6.14], [5.69, 8.18, 1.62], [7.61, 7.68, 9.38], [11.88, 7.25, 11.32], [8.45, 11.03, 5.01], [2.77, 0.38, 0.25], [2.83, 11.29, 0.38], [6.87, 14.77, 13.23], [6.22, 13.49, 7.34], [12.1, 12.29, 3.77], [5.33, 13.67, 2.94], [10.7, 1.07, 11.75], [14.79, 13.58, 13.48], [7.8, 3.74, 13.79], [1.93, 2.35, 8.29], [13.97, 6.92, 1.79], [3.59, 4.55, 13.32], [11.2, 3.01, 0.68]], "Se": [[6.24, 4.31, 4.72], [6.52, 4.41, 1.1], [1.86, 5.72, 11.76], [12.24, 1.01, 9.61], [5.91, 10.78, 1.85], [4.54, 12.48, 9.13], [10.19, 5.33, 0.04], [5.96, 2.17, 12.54], [2.3, 2.22, 13.23], [5.3, 0.57, 0.89], [11.64, 11.24, 1.2], [4.88, 12.1, 5.5], [9.03, 1.65, 14.77], [8.36, 8.23, 0.96], [8.64, 11.94, 14.1], [2.78, 13.21, 2.46], [0.43, 7.0, 4.62], [8.89, 1.73, 7.46], [9.42, 3.27, 11.03], [1.94, 2.0, 2.13], [3.72, 3.72, 9.67], [10.9, 10.4, 5.34], [7.31, 10.09, 10.86], [8.21, 6.46, 11.64], [6.94, 5.01, 8.41]], "Te": [[8.8, 13.88, 5.03], [10.83, 8.78, 9.08], [1.64, 13.83, 5.92], [4.97, 1.22, 7.01], [4.47, 13.28, 12.82], [0.01, 11.51, 0.45], [2.36, 5.66, 0.66], [10.96, 9.26, 13.07], [2.06, 9.49, 6.91], [13.77, 4.25, 2.64], [5.58, 7.82, 5.32], [14.51, 8.39, 10.85], [13.5, 0.63, 0.36], [11.5, 7.76, 2.92], [12.4, 13.33, 6.72], [13.1, 1.14, 4.3], [0.43, 6.14, 8.2], [12.29, 13.04, 12.3], [7.91, 10.84, 7.73], [10.95, 5.21, 8.43], [0.63, 11.17, 11.36], [8.37, 7.55, 5.53], [5.04, 7.81, 13.8], [14.15, 10.26, 3.97], [10.01, 3.34, 3.66], [8.62, 14.02, 2.26], [12.66, 2.69, 13.04], [2.13, 3.4, 5.63], [4.7, 7.76, 9.66], [7.97, 14.3, 10.51], [4.6, 1.15, 4.27], [13.6, 11.5, 8.39], [14.5, 3.73, 9.25], [2.83, 9.97, 12.45], [11.6, 6.45, 5.82], [1.21, 14.52, 10.32], [14.37, 14.13, 2.71], [13.34, 6.17, 14.02], [2.62, 9.09, 2.17]]}}, "density": {"method": "The volume that VASP's r²SCAN+rVV10 gave after the learned potential's quench.", "known_error": "It was about 4% under the measured density in 32 chalcogenide glasses and films.", "g_per_cm3": 5.63}, "thermal_conductivity": {"method": "Calculated by the harmonic theory of Allen and Feldman, in r²SCAN+rVV10 without spin, by our plane-wave PAW DFT code. That relaxed the cell's atoms again at its volume, to 0.003 eV/Å, and found its force constants by perturbation theory, at 300 eV and Γ. They were interpolated to 4×4×4 wavevectors, with the long-ranged forces of the Born charges. A mode's diffusivity sums its couplings to the others by the heat flux, and we gave that sum's delta function a Gaussian's standard deviation of 0.29 meV, which is four spacings of the lower half of the modes. The modes have Bose–Einstein statistics, and the structure is frozen at every temperature. Anharmonicity, the long free paths of sound waves, any electrons' heat and a film's interfaces are left out.", "known_error": "It usually reads low, and it failed its check on changes. For about 35 chalcogenide glasses and films at room temperature, it gave a median of about 0.75 of the measured value, and 0.6 to 1.15 for eight in ten. Most bulk selenides read about 0.7, as did Ge₂Sb₂Te₅, the best-measured film, while one laboratory's films and two Te-rich glasses mostly read high. It followed the changes among bulk Ge–Ga–Se glasses, but among like tellurides it did worse than assuming none. Other temperatures are unchecked, and many such glasses soften or crystallise below 600 K.", "at_300_k_w_per_m_k": 0.169, "along_x_y_and_z_at_300_k_w_per_m_k": [0.156, 0.172, 0.178], "by_temperature_w_per_m_k": {"100 K": 0.156, "150 K": 0.163, "200 K": 0.166, "250 K": 0.168, "300 K": 0.169, "400 K": 0.169, "500 K": 0.17, "600 K": 0.17}}, "dielectric_response": {"method": "Perturbation theory in r²SCAN+rVV10 by our DFT code, on one shifted k-point, with the ions' part from the harmonic modes at Γ. One soft mode can dominate that part in a cell.", "known_error": "These weren't checked against measurements, and defect levels in a quenched cell's gap can inflate them. In 99 chalcogenide cells the electronic constant was a median 6% above that of a method in VASP, and the static one 9%. In this cell, the program warned that the k-points may be too few for this response.", "electronic_dielectric_constant": 17.0, "static_dielectric_constant": 61.1, "mean_born_charges_e": {"Sb": 3.76, "Se": -2.69, "Te": -1.75}}, "notes_on_the_results": {"remarks": ["1 of the 6 melts ended with crystallites or stacked layers, and is left out."]}, "run_times": ["r²SCAN+rVV10 relaxation, perturbation theory with a field and Allen–Feldman sums in our DFT code (100 atoms): 4,765 s on 16 vCPUs (AMD EPYC)."]}